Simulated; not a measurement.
{"material": "amorphous SiO₂/largely crystalline HfO₂ with an oxide layer of 50% Tb and 50% Ti", "family": "dipole layers between amorphous silica and largely crystalline hafnia", "design": {"dopant": "Tb", "codopant": "Ti", "share": 50}, "added_cations_1e14_per_cm2": {"Tb": 3.63, "Ti": 3.63}, "method": "Learned potentials made this structure. NEP89 quenched the two films, and PET-MAD relaxed them, and then, with every mass set to 25 u, melted the middle of the stack at 5000 K, held it at 3200 K for 4.5 ps, cooled it to 1400 K in 9 ps and then to 100 K, and relaxed it. r²SCAN in our DFT code at 500 eV (PAW, Γ point, dipole correction) then relaxed it for up to 12 steps, towards 0.12 eV/Å. Atoms tagged 0 stayed where the potentials put them, and those tagged 2 moved as one body. The undoped stacks' and crystalline oxides' values were calculated beforehand in our DFT code, with the same PAW files. A threshold shift is the vacuum step of a blank, which is the same stack with a layer of HfO₂, less this stack's. The learned potential is poor for open 4f shells, so it melted Y in place of Tb, and only the DFT relaxation tells the two apart. There Tb is trivalent, with its 4f electrons held in the core, so their levels are left out of the gap.", "check_against_measurements": "This method missed its check: for six elements, differences between mean shifts were 0.32 V off, where 0.25 was allowed and predicting no change gives 0.44. That supports a large change's direction, and not its size. The other quantities are unchecked. No measured shift was compared for Tb. Measured with Ti alone, in other stacks: about +0.25 V for 1 nm of its oxide (Maeng et al., Applied Physics Letters 96, 082905, 2010).", "limits": "There is no silicon channel, gate metal or fixed charge, and the layer was put at the interface by hand. The potentials have no explicit long-range electrostatics. PET-MAD's energies favour large dipoles more than r²SCAN's do, so it probably exaggerates differences between layers. The slab's free faces can set its gap. The melt's height is fixed by an assumed volume for each oxide, which the added thickness mostly repeats.", "note": "This is one small glass. Its step scatters from glass to glass by 0.6 to 1.2 V, depending on the layer, so only the mean of many is a prediction. A state's shares are as our DFT code divides it among the atoms, and another division would give other shares.", "caution": "Some of these results are doubtful; see the notes after them.", "zero_of_the_shifts": "The blank only adds HfO₂ to HfO₂, which should shift nothing, yet its vacuum step lies 0.26 ± 0.05 V from that of the stack with no layer, for an unknown cause. So the zero of these shifts is unsure by about that much, and those from the blank were mostly more negative than the measured ones. This layer's mean shift is negative from the blank and positive from the stack with no layer, so the calculation doesn't show which way it moves a threshold.", "threshold_shift_of_all_cells_V": {"mean": -0.234, "standard_error": 0.068, "cells": 128, "mean_from_the_stack_with_no_layer": 0.031}, "r2SCAN": {"vacuum_step_hafnia_less_silica_eV": -1.04, "slab_gap_eV": 3.171, "highest_filled_state_shares": {"Si": 0.0, "O": 0.96, "Hf": 0.04, "Tb": 0.0, "Ti": 0.0}, "lowest_empty_state_shares": {"Si": 0.01, "O": 0.22, "Hf": 0.01, "Tb": 0.01, "Ti": 0.76}, "threshold_shift_V": -0.981, "largest_force_left_eV_per_angstrom": 0.592, "dopants": {"Tb": {"effective_coordination_number": 5.14, "oxygen_bond_angstrom": 2.277, "share_of_its_oxygens_on_Si": 0.42, "share_of_its_oxygens_on_Hf": 0.47}, "Ti": {"effective_coordination_number": 4.35, "oxygen_bond_angstrom": 1.86, "share_of_its_oxygens_on_Si": 0.38, "share_of_its_oxygens_on_Hf": 0.5}}, "Si_O_Si_bridges": 41, "oxygens_on_one_Si": 14, "O_O_bonds": 0}, "structure_from_the_learned_potentials": {"cell_angstrom": [10.5, 10.5, 29.0], "elements": "Si O O Si O O Si O O O O O O O O O O O Si Si O Si O O O O Si Si O O Si O O Si Si O Si O Si Si O O O O Si Si O O O O O O O Si Si O O O Si Si Si O O Si O O O Si O O O Si O Hf Hf O Hf O O O Hf O O Hf O O O O O O Hf Hf Hf O O O O Hf O Hf Hf O O Hf Hf O O Hf O Hf Hf O Hf O Hf O Hf O O O O O Hf O O Hf O O O Hf O O O O O O O O O O O Hf O Hf O O O O Tb O O O O O O Ti O Ti Tb Ti O Ti Tb O Tb O", "tags": "1101100101110010011011110110010001000101000001111001001000110110100010101112221221122122211212112222111212211222211211112211221211212112212211121111111111111111111111", "positions_angstrom": [[3.209, 8.253, 10.322], [3.533, 6.815, 9.674], [6.627, 9.704, 5.374], [0.738, 1.106, 11.2], [6.401, 7.734, 12.76], [6.718, 4.893, 7.568], [4.509, 2.993, 8.281], [5.879, 2.926, 9.132], [7.6, 8.615, 7.666], [1.617, 1.215, 15.174], [5.881, 9.54, 14.685], [9.307, 9.092, 9.898], [5.556, 5.339, 5.231], [1.045, 4.351, 5.892], [3.923, 9.608, 9.747], [8.348, 3.036, 8.231], [1.243, 9.675, 5.505], [7.555, 4.588, 10.196], [8.825, 5.61, 10.377], [0.204, 8.68, 6.281], [4.213, 8.228, 11.682], [5.889, 0.352, 13.672], [1.901, 4.055, 10.73], [9.01, 6.08, 11.879], [4.457, 6.346, 7.35], [7.119, 1.326, 14.062], [1.904, 5.512, 15.97], [7.862, 9.688, 6.451], [9.864, 2.401, 6.194], [10.141, 4.907, 9.726], [4.021, 10.445, 8.391], [7.293, 3.114, 5.783], [2.915, 6.08, 5.258], [0.601, 3.624, 9.78], [3.371, 5.82, 8.413], [4.822, 3.277, 6.702], [7.117, 3.914, 8.812], [0.883, 0.242, 9.824], [1.555, 5.878, 6.147], [5.872, 8.722, 11.6], [3.652, 4.265, 8.83], [3.831, 10.454, 5.27], [1.917, 5.953, 7.728], [3.85, 1.557, 8.48], [6.113, 4.17, 6.229], [2.364, 3.274, 12.09], [6.678, 8.615, 10.204], [7.422, 7.209, 19.302], [5.978, 10.257, 12.161], [1.891, 1.73, 6.123], [5.171, 9.845, 7.409], [2.22, 1.684, 11.71], [8.015, 0.734, 6.939], [0.844, 2.901, 6.628], [8.21, 1.891, 15.131], [9.223, 9.119, 5.773], [2.683, 10.059, 7.555], [0.941, 3.118, 8.241], [0.392, 9.251, 9.472], [7.997, 8.32, 9.24], [2.395, 0.167, 6.068], [2.554, 3.948, 16.099], [2.429, 9.14, 18.124], [8.362, 2.306, 6.76], [1.578, 8.364, 10.263], [4.749, 7.971, 5.351], [0.517, 7.113, 5.89], [4.431, 6.442, 5.736], [8.413, 6.78, 9.32], [0.293, 8.938, 7.888], [10.425, 2.424, 10.658], [5.069, 9.499, 5.81], [2.839, 9.219, 14.37], [6.344, 2.039, 19.678], [8.853, 3.776, 18.583], [3.616, 9.081, 21.95], [4.734, 7.332, 22.239], [6.099, 0.329, 23.711], [2.163, 4.062, 19.276], [3.615, 5.586, 21.95], [4.731, 0.331, 22.236], [7.703, 2.123, 18.174], [7.49, 3.885, 20.04], [7.397, 9.075, 23.339], [3.616, 2.083, 21.948], [10.246, 7.391, 20.11], [8.867, 5.578, 21.95], [6.143, 2.075, 21.752], [8.541, 0.325, 23.761], [5.531, 5.496, 14.362], [8.926, 0.416, 18.216], [2.149, 9.079, 23.343], [0.885, 5.682, 19.596], [3.292, 3.833, 23.762], [2.494, 1.931, 18.036], [4.937, 3.754, 20.009], [8.541, 3.824, 23.76], [4.731, 3.834, 22.236], [8.546, 7.327, 23.767], [7.394, 2.074, 23.337], [3.629, 0.32, 18.596], [2.05, 6.348, 17.322], [9.904, 5.504, 18.166], [2.146, 2.081, 23.338], [3.62, 7.405, 18.365], [0.85, 3.832, 23.712], [8.868, 9.075, 21.95], [0.948, 9.078, 19.576], [7.173, 4.966, 17.791], [9.985, 7.327, 22.242], [9.981, 3.826, 22.237], [0.897, 9.07, 21.759], [7.396, 5.576, 23.339], [4.235, 0.066, 16.508], [6.465, 8.942, 19.689], [3.298, 7.334, 23.769], [1.107, 2.115, 19.561], [4.939, 9.095, 18.387], [7.798, 3.373, 15.658], [2.231, 7.222, 19.779], [6.145, 9.073, 21.755], [6.104, 7.327, 23.713], [3.798, 3.594, 18.058], [4.564, 5.558, 18.223], [6.1, 3.83, 23.71], [2.146, 5.582, 23.342], [10.193, 0.393, 19.966], [0.893, 2.075, 21.754], [10.212, 2.192, 18.043], [0.757, 3.101, 15.024], [6.144, 5.577, 21.754], [9.507, 8.442, 14.608], [0.894, 5.575, 21.756], [10.244, 3.805, 20.125], [4.987, 1.972, 18.203], [3.292, 0.333, 23.761], [8.866, 2.074, 21.946], [10.037, 9.159, 18.007], [0.855, 7.326, 23.718], [0.85, 0.331, 23.712], [4.993, 0.36, 20.163], [6.148, 5.514, 19.603], [4.976, 7.291, 20.106], [9.982, 0.326, 22.237], [2.167, 0.347, 19.986], [2.953, 5.993, 14.763], [9.626, 2.161, 14.37], [7.736, 6.325, 15.656], [4.457, 7.617, 14.116], [8.7, 0.678, 16.096], [4.485, 1.123, 13.908], [4.826, 7.693, 16.319], [5.033, 3.809, 16.123], [3.74, 3.74, 12.858], [0.422, 5.082, 15.5], [3.225, 0.308, 14.979], [1.293, 3.573, 13.288], [6.724, 4.813, 16.012], [8.783, 7.335, 17.501], [5.671, 9.25, 16.568], [7.527, 0.163, 19.711], [4.128, 4.415, 14.577], [8.32, 7.038, 13.639], [7.301, 9.207, 17.486], [10.378, 10.309, 14.423], [0.09, 0.25, 12.378]]}, "structure_after_r2SCAN": {"cell_angstrom": [10.5, 10.5, 29.0], "elements": "Si O O Si O O Si O O O O O O O O O O O Si Si O Si O O O O Si Si O O Si O O Si Si O Si O Si Si O O O O Si Si O O O O O O O Si Si O O O Si Si Si O O Si O O O Si O O O Si O Hf Hf O Hf O O O Hf O O Hf O O O O O O Hf Hf Hf O O O O Hf O Hf Hf O O Hf Hf O O Hf O Hf Hf O Hf O Hf O Hf O O O O O Hf O O Hf O O O Hf O O O O O O O O O O O Hf O Hf O O O O Tb O O O O O O Ti O Ti Tb Ti O Ti Tb O Tb O", "tags": "1101100101110010011011110110010001000101000001111001001000110110100010101112221221122122211212112222111212211222211211112211221211212112212211121111111111111111111111", "positions_angstrom": [[3.168, 8.254, 10.265], [3.515, 6.807, 9.667], [6.627, 9.704, 5.374], [0.198, 1.048, 11.326], [6.376, 7.746, 12.746], [6.718, 4.893, 7.568], [4.509, 2.993, 8.281], [5.882, 2.923, 9.122], [7.6, 8.615, 7.666], [0.86, 1.532, 14.864], [5.309, 9.792, 14.373], [9.24, 8.978, 9.892], [5.556, 5.339, 5.231], [1.045, 4.351, 5.892], [3.881, 9.61, 9.728], [8.348, 3.036, 8.231], [1.243, 9.675, 5.505], [7.547, 4.589, 10.195], [8.812, 5.626, 10.309], [0.204, 8.68, 6.281], [4.162, 8.223, 11.609], [5.406, 0.481, 13.227], [1.774, 3.775, 10.667], [8.983, 6.231, 11.753], [4.457, 6.346, 7.35], [6.418, 1.688, 13.622], [0.965, 6.071, 15.432], [7.862, 9.688, 6.451], [9.864, 2.401, 6.194], [10.126, 4.887, 9.704], [4.021, 10.445, 8.391], [7.293, 3.114, 5.783], [2.915, 6.08, 5.258], [0.445, 3.519, 9.737], [3.371, 5.82, 8.413], [4.822, 3.277, 6.702], [7.117, 3.914, 8.812], [0.669, 0.178, 10.026], [1.555, 5.878, 6.147], [5.872, 8.639, 11.541], [3.652, 4.265, 8.83], [3.831, 10.454, 5.27], [1.917, 5.953, 7.728], [3.85, 1.557, 8.48], [6.113, 4.17, 6.229], [1.921, 3.217, 12.166], [6.608, 8.424, 10.116], [6.326, 7.687, 18.835], [5.926, 10.23, 11.871], [1.891, 1.73, 6.123], [5.171, 9.845, 7.409], [1.574, 1.596, 12.155], [8.015, 0.734, 6.939], [0.844, 2.901, 6.628], [7.434, 2.317, 14.703], [9.223, 9.119, 5.773], [2.683, 10.059, 7.555], [0.941, 3.118, 8.241], [0.31, 9.199, 9.491], [7.955, 8.217, 9.201], [2.395, 0.167, 6.068], [1.593, 4.549, 15.847], [1.412, 9.684, 17.626], [8.362, 2.306, 6.76], [1.543, 8.34, 10.226], [4.749, 7.971, 5.351], [0.517, 7.113, 5.89], [4.431, 6.442, 5.736], [8.427, 6.694, 9.142], [0.293, 8.938, 7.888], [10.117, 2.39, 10.587], [5.069, 9.499, 5.81], [2.092, 9.459, 13.938], [5.26, 2.523, 19.249], [7.76, 4.275, 18.131], [2.466, 9.6, 21.491], [3.584, 7.852, 21.78], [4.949, 0.849, 23.253], [1.058, 4.591, 18.867], [2.465, 6.105, 21.492], [3.582, 0.851, 21.778], [6.654, 2.587, 17.76], [6.4, 4.378, 19.613], [6.247, 9.594, 22.881], [2.466, 2.603, 21.49], [9.128, 7.926, 19.598], [7.717, 6.098, 21.492], [4.993, 2.595, 21.294], [7.392, 0.845, 23.303], [4.648, 5.796, 14.088], [7.842, 0.912, 17.862], [0.999, 9.599, 22.885], [-0.231, 6.185, 19.188], [2.142, 4.353, 23.304], [1.415, 2.483, 17.57], [3.828, 4.263, 19.573], [7.391, 4.343, 23.302], [3.581, 4.354, 21.778], [7.396, 7.847, 23.309], [6.244, 2.594, 22.879], [2.568, 0.86, 18.073], [1.056, 7.066, 16.668], [8.883, 5.965, 17.689], [0.996, 2.601, 22.88], [2.582, 7.948, 17.854], [-0.3, 4.351, 23.254], [7.718, 9.594, 21.491], [-0.063, 9.6, 19.114], [6.042, 5.353, 17.392], [8.836, 7.846, 21.783], [8.832, 4.346, 21.779], [-0.253, 9.59, 21.301], [6.247, 6.095, 22.881], [3.37, 0.557, 15.892], [5.401, 9.421, 19.266], [2.148, 7.853, 23.311], [0.018, 2.651, 19.106], [3.912, 9.666, 17.943], [6.913, 3.749, 15.262], [1.121, 7.733, 19.237], [4.995, 9.593, 21.297], [4.954, 7.847, 23.254], [2.746, 4.117, 17.699], [3.467, 6.074, 17.791], [4.95, 4.349, 23.252], [0.996, 6.102, 22.884], [9.085, 0.944, 19.548], [-0.257, 2.595, 21.296], [9.179, 2.736, 17.55], [0.037, 3.39, 14.865], [4.994, 6.096, 21.296], [8.891, 8.556, 14.948], [-0.256, 6.095, 21.298], [9.126, 4.307, 19.68], [3.929, 2.464, 17.76], [2.142, 0.852, 23.303], [7.716, 2.594, 21.488], [9.122, 9.782, 17.543], [-0.295, 7.846, 23.259], [-0.299, 0.851, 23.254], [3.842, 0.898, 19.714], [5.074, 6.034, 19.15], [3.874, 7.827, 19.643], [8.832, 0.845, 21.779], [1.082, 0.874, 19.478], [2.099, 6.399, 14.271], [8.895, 2.647, 14.076], [6.861, 6.63, 15.376], [3.83, 7.877, 13.858], [7.84, 1.091, 15.703], [3.89, 1.018, 13.129], [3.961, 8.16, 16.022], [4.057, 4.163, 15.83], [3.3, 3.646, 12.892], [-0.482, 5.562, 14.904], [2.455, 0.617, 14.234], [0.842, 3.884, 13.207], [5.805, 5.182, 15.592], [7.928, 7.911, 17.048], [4.756, 9.772, 16.185], [6.416, 0.68, 19.358], [3.193, 4.742, 14.356], [8.273, 6.934, 13.668], [6.362, 9.785, 17.173], [9.592, 10.524, 14.551], [-0.684, 0.284, 12.413]]}, "notes_on_the_results": {"known_limit": "Where our DFT code holds a lanthanide's 4f shell in the core, it uses pslibrary's PAW files with an added f projector. That projector was set by agreement with VASP, so a repeat in VASP isn't wholly independent. "}, "run_times": ["melt and quench of 2 cells with the learned potential PET-MAD, 64 runs (166 atoms): 2,041 to 7,983 s each on 4 vCPUs (AMD EPYC, Intel Xeon).", "r²SCAN relaxation in our DFT code, 128 runs (166 atoms): 125 to 1,268 s each on 16 vCPUs (AMD EPYC, Intel Xeon).", "HSE06 single point in our DFT code, 4 runs (166 atoms): 578 to 921 s each on 16 vCPUs (AMD EPYC, Intel Xeon)."]}